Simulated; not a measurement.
{"material": "amorphous Sb₂₁Ag₁₅Te₅₆Se₈", "nominal_atomic_percent": {"Ag": 15.0, "Sb": 21.0, "Se": 8.0, "Te": 56.0}, "how_its_cells_were_made": "The learned potential PET-MAD-S 1.6 cooled 6 melts of about 100 atoms (starting temperature 1000 to 1100 K) at 7.9 to 9 K/ps, under 1 GPa and with its pressure corrected to DFT's, to 45% of their starting temperature, and then to 300 K in a few ps. VASP, in r²SCAN+rVV10 without spin, then relaxed each glass's atoms and volume at 0 K. The melts were cooled under a load, which was chosen to bring six trial glasses near their measured densities. So fast a quench leaves more disorder than a real glass has, and the composition may really crystallise or unmix.", "cell": "Number 4 of 6. One cell's values scatter about the glass's.", "atoms_in_the_cell": {"Ag": 15, "Sb": 21, "Se": 8, "Te": 56}, "structure": {"method": "A learned potential's quench, last relaxed in r²SCAN+rVV10 by our DFT code.", "cubic_cell_side_angstrom": 14.69, "positions_angstrom": {"Ag": [[1.38, 7.13, 2.8], [0.11, 3.74, 7.62], [8.76, 9.83, 12.51], [2.85, 4.42, 8.64], [10.32, 1.06, 0.65], [7.98, 1.38, 4.54], [11.35, 5.81, 8.89], [14.47, 0.58, 1.43], [0.17, 14.26, 7.3], [1.49, 8.11, 11.85], [8.46, 2.9, 1.99], [11.69, 3.46, 4.79], [3.29, 10.54, 12.32], [0.69, 10.33, 13.6], [8.85, 10.93, 7.88]], "Sb": [[6.39, 3.37, 8.72], [13.86, 9.87, 2.27], [6.71, 5.48, 2.58], [2.38, 12.24, 2.81], [7.96, 13.08, 0.02], [0.28, 13.23, 10.9], [0.03, 4.52, 13.78], [4.53, 1.99, 3.11], [12.52, 2.12, 9.24], [6.04, 7.01, 11.57], [10.62, 4.02, 12.78], [4.6, 6.48, 5.49], [10.17, 9.35, 3.82], [12.17, 12.31, 13.51], [7.78, 0.86, 11.7], [11.8, 6.5, 1.61], [3.8, 0.64, 11.5], [0.9, 7.23, 6.57], [2.7, 12.38, 9.43], [11.43, 14.08, 5.59], [8.16, 7.53, 7.35]], "Se": [[7.74, 0.99, 14.46], [12.62, 4.18, 0.71], [13.68, 11.04, 11.62], [5.86, 3.31, 1.27], [3.2, 8.47, 6.34], [5.88, 2.72, 11.41], [11.46, 1.74, 6.8], [1.41, 9.79, 3.61]], "Te": [[12.45, 11.13, 4.38], [4.23, 13.2, 4.94], [10.56, 9.02, 6.58], [4.12, 1.98, 7.45], [2.49, 9.57, 9.67], [5.48, 14.35, 8.24], [10.44, 12.92, 1.57], [11.86, 7.78, 12.92], [2.73, 0.5, 1.45], [11.45, 14.23, 9.96], [5.27, 6.0, 8.79], [8.4, 11.66, 3.58], [3.03, 9.21, 0.05], [9.11, 4.85, 6.7], [2.95, 2.2, 13.8], [9.23, 12.6, 12.24], [12.81, 5.24, 6.58], [5.55, 9.73, 10.87], [7.39, 7.95, 4.53], [1.9, 12.19, 6.72], [1.7, 4.47, 2.09], [6.84, 8.62, 14.01], [11.02, 9.93, 14.6], [0.74, 6.42, 9.42], [10.49, 1.42, 3.36], [12.97, 4.82, 11.45], [9.44, 3.96, 10.15], [12.52, 12.74, 7.91], [6.23, 14.41, 3.09], [5.86, 13.52, 12.07], [2.35, 4.63, 5.87], [10.02, 5.07, 3.24], [14.2, 3.04, 2.98], [6.1, 10.35, 7.8], [0.01, 9.85, 7.91], [5.98, 10.45, 4.94], [11.63, 1.32, 12.99], [13.03, 8.1, 9.46], [0.61, 1.56, 9.2], [14.27, 14.09, 4.07], [4.48, 11.26, 1.15], [2.5, 4.16, 11.46], [10.28, 9.94, 10.1], [14.47, 12.38, 0.72], [14.56, 1.55, 13.46], [14.41, 7.65, 14.05], [2.31, 13.12, 12.87], [0.83, 1.64, 5.17], [8.67, 13.26, 6.3], [8.12, 0.4, 8.51], [4.25, 7.0, 2.65], [6.81, 3.66, 5.62], [13.45, 7.19, 3.83], [9.37, 7.25, 10.36], [3.53, 6.33, 12.88], [8.26, 6.5, 0.36]]}}, "density": {"method": "The volume that VASP's r²SCAN+rVV10 gave after the learned potential's quench.", "known_error": "It was about 4% under the measured density in 32 chalcogenide glasses and films.", "g_per_cm3": 6.26}, "thermal_conductivity": {"method": "Calculated by the harmonic theory of Allen and Feldman, in r²SCAN+rVV10 without spin, by our plane-wave PAW DFT code. That relaxed the cell's atoms again at its volume, to 0.003 eV/Å, and found its force constants by perturbation theory, at 420 eV and Γ. They were interpolated to 4×4×4 wavevectors. The long-ranged forces of the Born charges are left out in this cell, where the filled and empty levels at that k-point, which may be a defect's, lie within 0.5 eV, and the levels there are smeared by 0.05 eV. A mode's diffusivity sums its couplings to the others by the heat flux, and we gave that sum's delta function a Gaussian's standard deviation of 0.27 meV, which is four spacings of the lower half of the modes. The modes have Bose–Einstein statistics, and the structure is frozen at every temperature. Anharmonicity, the long free paths of sound waves, any electrons' heat and a film's interfaces are left out.", "known_error": "It usually reads low, and it failed its check on changes. For about 35 chalcogenide glasses and films at room temperature, it gave a median of about 0.75 of the measured value, and 0.6 to 1.15 for eight in ten. Most bulk selenides read about 0.7, as did Ge₂Sb₂Te₅, the best-measured film, while one laboratory's films and two Te-rich glasses mostly read high. It followed the changes among bulk Ge–Ga–Se glasses, but among like tellurides it did worse than assuming none. Other temperatures are unchecked, and many such glasses soften or crystallise below 600 K.", "cautions": ["Some of these results are doubtful; see the notes after them."], "at_300_k_w_per_m_k": 0.18, "along_x_y_and_z_at_300_k_w_per_m_k": [0.163, 0.167, 0.21], "by_temperature_w_per_m_k": {"100 K": 0.17, "150 K": 0.176, "200 K": 0.178, "250 K": 0.179, "300 K": 0.18, "400 K": 0.181, "500 K": 0.181, "600 K": 0.181}, "notes_on_the_results": {"cautions": ["In this cell, halving or doubling the Gaussian changes the value at 300 K by 11%.", "In this cell, halving or doubling the Gaussian changes the value at 100 K by 11%."]}}, "run_times": ["r²SCAN+rVV10 relaxation, perturbation theory and Allen–Feldman sums in our DFT code (100 atoms): 4,297 s on 16 vCPUs (AMD EPYC)."]}